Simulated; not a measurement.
{"formula": "HfTi2", "space_group": "P6/mmm", "property": "magnetic moments under pressure", "method": {"name": "r²SCAN, from cells of slightly less and more volume with the shape and atoms relaxed, at 0 K", "program": "dft", "known_error": "In our tests of r²SCAN on three strongly magnetic metals, the net moment's fall with pressure was within 12% of the measured one in two of them, but three times too small in YFe₂, and in 29 crystals whose d ln m/d ln V was 1 or more, another meta-GGA found no magnetic order in half, and typically differed by a factor of two in the rest."}, "notes": ["The values leave out spin–orbit coupling."], "caution": "The crystal's structure or ground state is in some doubt; see the notes after the results.", "values": {"log_moment_slope_with_log_volume": 3.55, "hydrostatic_bulk_modulus_GPa": 104}, "structure": {"cell": {"a": 4.738, "c": 2.954}, "sites": [["Hf", "1a", 0, 0, 0], ["Ti", "2d", "1/3", "2/3", 0.5]], "relaxed_in": "r²SCAN", "starting_structure": "a calculated one, made by putting other elements into a structure from the Materials Project or the Crystallography Open Database and relaxing it with the learned potential PET-OMat"}, "ground_state": {"method": "r²SCAN", "program": "dft", "energy_above_hull_meV_per_atom": 0, "magnetic_order": "antiferromagnetic"}, "notes_on_the_results": {"notes": ["With 2% less and more volume (steps of 0.02 in ln V), and the shape and atoms relaxed, in the same magnetic order, the pressure changes by +2.13 and −2.02 GPa, which is a bulk modulus of 104 GPa. Each 1% of volume changes a by 0.37% and c by 0.25%.", "The integral of the spin density's size, which is 0.70 μB per atom, changes by −7.60% when squeezed and by +6.61% when stretched, so d ln m/d ln V is 3.55.", "The remaining notes are on the crystal's structure and ground state.", "Only some starts reach its moments, and DFT often gives such a metal moments that the real one lacks, so this one's may not be real."]}, "run_times": {"this_property": ["r²SCAN relaxation in a fixed cell, 5 runs (3 atoms, 4,312 k-points, spin-polarised, 1 step): 15 to 19 s each on 16 vCPUs (AMD EPYC), summing to 84 s."]}}